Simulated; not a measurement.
{"formula": "CaSnO3", "space_group": "R-3c", "property": "band gap", "method": {"name": "HSE06, without phonons or spin–orbit coupling, but for the values that name the coupling", "program": "dft"}, "notes": ["The change that spin–orbit coupling makes to the gap is from HSE06 made self-consistent with it.", "Coordinates of k are in the reciprocal axes of the conventional cell."], "values": {"band_gap_eV": 4.09, "gap_type": "indirect", "valence_top_at": "zone-boundary point k = (0, 0.5, 1)", "conduction_bottom_at": "Γ", "least_direct_gap_eV": 4.19, "least_direct_gap_at": "Γ", "band_gap_with_spin_orbit_eV": 4.09, "least_direct_gap_with_spin_orbit_eV": 4.19}, "measured": ["Measured on CaSnO3 (Pnma): band gap 4.4 eV (powder, diffuse reflectance).", "Measured on CaSnO3 (orthorhombic perovskite, Pnma): band gap 4.4 eV.", "Measured on CaSnO3 (perovskite, Pnma): optical gap 4.44 eV."], "structure": {"cell": {"a": 5.639, "c": 13.65}, "sites": [["Ca", "6a", 0, 0, 0.25], ["Sn", "6b", 0, 0, 0], ["O", "18e", 0.4081, 0, 0.25]], "relaxed_in": "r²SCAN", "starting_structure": "a calculated one from the Open Quantum Materials Database"}, "ground_state": {"method": "r²SCAN", "program": "dft", "energy_above_hull_meV_per_atom": 35, "band_gap_eV": 3.15, "band_gap_with_spin_orbit_eV": 3.15, "magnetic_order": "none"}, "notes_on_the_results": {"notes": ["The remaining notes are on the crystal's structure and ground state.", "The crystal lies 35 meV per atom above another structure of this formula, a measured one (COD 9015404) in space group Pnma."], "on_the_method": {"known_error": "In our tests on crystals other than halides to which it gave 4 to 6 eV, HSE06 missed 14 measured band gaps by 0.4 eV on average, nearly always too narrow, and 28 edges of absorption by as much, either way."}}, "run_times": {"this_property": ["HSE06 single point with band energies, 2 runs (10 atoms): 9 s (3×3×3 k-mesh, bands at 1 k-point) and 11 s (50 k-points, bands at 2 k-points) on 16 vCPUs (AMD EPYC).", "HSE06+SOC single point with band energies (10 atoms, 3×3×3 k-mesh, bands at 1 k-point): 39 s on 16 vCPUs (AMD EPYC).", "Together these used 16 vCPU-minutes."]}}